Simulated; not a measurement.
{"formula": "CaAu7Zn5", "space_group": "Imm2", "property": "Bader charges", "method": {"name": "r²SCAN, with Bader's analysis of the density", "program": "our DFT code", "known_error": "In our tests on over 100 crystals, our DFT code's and VASP's mean charges of an element differed by 0.01 e in the median, and by about 0.3 e at most, in perchlorates, where our DFT code's match a calculation with all the electrons."}, "notes": ["Sites are numbered by element in the order of the structure's list, and are given only where an element's atoms differ by 0.05 e or more.", "A Bader charge is not an oxidation state: in a salt it's usually smaller, and in an alloy it also counts how the atoms share the space.", "Our own script averages the atoms' charges, and gives any maximum of the density on a bond between two like atoms of a non-metal or metalloid to those atoms.", "Electrons between the atoms, as in an electride, count as an atom's unless the density has a maximum there.", "The values leave out spin–orbit coupling."], "structure": {"cell": {"a": 5.286, "b": 9.243, "c": 9.085}, "sites": [["Ca", "2a", 0, 0, 0], ["Au", "2a", 0, 0, 0.3335], ["Au", "2a", 0, 0, 0.6586], ["Au", "2b", 0, 0.5, 0.2819], ["Au", "4d", 0, 0.3025, 0.5198], ["Au", "4d", 0, 0.3401, 0.0027], ["Zn", "2b", 0, 0.5, 0.7396], ["Zn", "8e", 0.248, 0.2501, 0.2627]], "relaxed_in": "r²SCAN", "starting_structure": "a calculated one from the Alexandria database"}, "values": {"mean_charges_e": {"Ca": 1.47, "Au": -0.54, "Zn": 0.47}, "charges_of_unlike_sites_e": {"Au1": -0.66, "Au2": -0.39, "Au3": -0.51, "Au4": -0.63, "Au5": -0.5}, "mean_basin_volumes_Å3": {"Ca": 13.0, "Au": 21.3, "Zn": 12.0}}, "ground_state": {"method": "r²SCAN", "program": "our DFT code", "energy_above_hull_meV_per_atom": 11, "magnetic_order": "none"}, "run_times": {"this_property": ["Our DFT code, r²SCAN single point with Bader charges (13 atoms, 384 k-points): 22 s on 16 vCPUs (AMD EPYC)."]}}